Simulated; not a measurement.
{"formula": "SrBi2Ta2O9", "space_group": "Cmc2_1", "property": "point defect", "of": {"defect": "Sn on Bi's site"}, "method": {"name": "DD-RSH-CAM supercell at one k-point, with the atoms relaxed from where r²SCAN left them after a search in PBEsol, and corrected for its size, with r²SCAN's changes of energy in a larger supercell of 252 atoms", "program": "VASP 6.6.1, with our DFT code for the band gap and the permittivities, and pydefect 0.10.1 for the correction", "known_error": "Seventeen donors' levels were 0.19 eV from measured ones on average, but the six deeper than 0.1 eV were 0.4 off and the worst 1.7; those tests had no larger supercell and no relaxation in the hybrid."}, "notes": ["Charges from +1 to −1 were calculated, in a supercell of 112 atoms whose images lie 11.1 Å apart. There, at one mean-value k-point, away from Γ, VASP relaxed 15 defect structures with PBEsol, and then, with r²SCAN, the best at each charge that the defect held. A relaxation stops, often at its first step in the second functional, once it is predicted to gain under 4 meV more in the first or 8 meV in the second, and that gain is counted. One that runs out of steps may have up to 50 meV left. The size correction (after Kumagai and Oba) uses a static permittivity of 66 to 86 by axis.", "VASP then relaxed the perfect cell and three of the defect's structures in DD-RSH-CAM, on the same lattice. The perfect cell's atoms moved by up to 0.10 Å, which gained 0.75 eV, and the defect's structures were given the same moves beforehand. The valence-band top is the perfect cell's highest level, moved by r²SCAN's step from its k-point to the true top. The gap of 4.54 eV is DD-RSH-CAM's by our DFT code on r²SCAN's structure, plus the 0.02 eV by which relaxing widened it at the cell's k-point. These values leave out spin–orbit coupling, which narrows the ground state's gap by 0.02 eV. DD-RSH-CAM's share of exact exchange falls from 100% at short range to 19% at long range, which is the inverse of the crystal's electronic permittivity, and is half way between at 0.4 Å. Where a band edge is made of d levels whose shell isn't full, DD-RSH-CAM's gap can be far too wide: by 1 to 3 eV in the monoxides from MnO to NiO (Liu et al., 2020, J. Phys.: Condens. Matter 32, 015502). In our tests it is 0.7 eV too wide in TiO₂, whose shell is empty, and in LiCoO₂, whose cobalt has no moment, it is 6.5 eV where HSE06 gives 4.2.", "Only the nearest neighbours are listed, so longer bonds may be left out."], "values": {"host_band_gap_eV": 4.54, "stable_charges": [1, -1], "transition_levels": [{"charges": "+1/-1", "above_valence_band_eV": 3.04, "below_conduction_band_eV": 1.5}]}, "structure": {"cell": {"a": 25.136, "b": 5.553, "c": 5.558}, "sites": [["Sr", "4a", 0, 0.2479, 0], ["Bi", "8b", 0.1999, 0.2819, 0.0865], ["Ta", "8b", 0.0833, 0.2521, 0.4971], ["O", "4a", 0, 0.2068, 0.4828], ["O", "8b", 0.0675, 0.491, 0.7453], ["O", "8b", 0.0836, 0.0132, 0.2252], ["O", "8b", 0.1567, 0.317, 0.4772], ["O", "8b", 0.2502, 0.0203, 0.2954]], "relaxed_in": "r²SCAN", "starting_structure": "a measured one from the Crystallography Open Database"}, "ground_state": {"method": "r²SCAN", "program": "our DFT code", "energy_above_hull_meV_per_atom": 0, "magnetic_order": "none"}, "notes_on_the_results": {"notes": ["With r²SCAN, VASP also relaxed the states that are stable or nearly so in a larger supercell, of 252 atoms whose images lie 15.1 Å apart, and corrected them likewise. That changed their energies by +0.03 eV at +1, 0.00 eV at 0 and −0.04 eV at −1. DD-RSH-CAM wasn't run in that cell, and its energies at those charges are given the same changes.", "As the Fermi level rises through the gap, the defect's charge goes from +1 to −1. (+1/−1) lies 3.04 eV above the valence-band top and 1.50 eV below the conduction-band bottom. It takes more than one electron at once (negative U), and there the charge 0 lies 0.26 eV higher.", "Counting from the valence-band top, the study from r²SCAN's energies, in HSE06's gap of 3.8 eV, has (+1/−1) at 2.42 eV. That puts (+1/−1) 1.33 eV below HSE06's conduction-band bottom.", "At a charge of −1, it has 4 O at 2.16 to 2.54 Å, where Bi had 5 O at 2.11 to 2.57 Å. At a charge of +1, it has 5 O at 1.97 to 2.12 Å, where Bi had 5 O at 2.11 to 2.57 Å, and lies 0.4 Å off the site.", "The defect's own relaxation in DD-RSH-CAM gained 0.34 eV at +1, 0.02 eV at 0 and 0.01 eV at −1.", "The following capture's numbers are only for information, and aren't settled, since one of its two states isn't counted as stable. At a charge of −1 the defect can capture a hole from the valence-band top, which frees 2.79 eV. The atoms then move, by 5.2 amu^½ Å in mass-weighted distance, and give 1.44 eV to phonons, so the emission peaks at 1.34 eV. Of that relaxation, 0.32 eV is the correction for the cell's size, mostly for the ions' polarisation beyond it. The motion and its forces are only those within the cell. By the forces that set off that motion, the phonons' mean energy is 49 meV, and so the Huang–Rhys factor is 30. That makes the band 0.62 eV wide at half its height in the cold, and 0.73 eV at 300 K. The two states' parabolas cross 0.31 eV up, which is the classical barrier to capture without light. Any error in DD-RSH-CAM's gap passes into these energies. This capture is at the level (0/−1), 2.79 eV above the valence-band top and 1.75 eV below the conduction-band bottom. That isn't among the levels above, since the state at a charge of 0 misses being stable by 0.26 eV where it comes nearest. In that state, with one unpaired electron and 50% of the atoms' spin on one Sn, it has 5 O at 2.04 to 2.41 Å, where Bi had 5 O at 2.11 to 2.57 Å.", "The remaining notes are on the crystal's structure and ground state.", "Without spin–orbit coupling, a wide gap in r²SCAN of an oxide of Bi is typically within about 10% of the measured edge of absorption."]}, "run_times": {"this_property": ["Our DFT code, r²SCAN DFPT permittivity and Born charges with their ground state (28 atoms, 48 k-points, further k-points of its own for the field's response): 35 s on 16 vCPUs (AMD EPYC).", "Our DFT code, RPA@r²SCAN dielectric matrix at one q-point with its ground state (28 atoms, 4 k-points, 1,618 empty bands, 150 eV screening cutoff): 56 s on 16 vCPUs (AMD EPYC).", "Our DFT code, DD-RSH-CAM single point (28 atoms, 36 k-points): 3.8 min on 16 vCPUs (AMD EPYC).", "Our DFT code, DD-RSH-CAM's screened stand-in single point with band energies, 2 runs (28 atoms, 36 k-points): 3.5 min (bands at 1 k-point) and 4.6 min (bands at 3 k-points) on 16 vCPUs (AMD EPYC).", "Our DFT code, r²SCAN single point (28 atoms, 36 k-points): 13 s on 4 vCPUs (AMD EPYC).", "Our DFT code, HSE06 single point with band energies (28 atoms, 36 k-points, bands at 3 k-points): 3.7 min on 16 vCPUs (AMD EPYC).", "Our DFT code, r²SCAN single point with band energies (28 atoms, 72 k-points, bands at 4 k-points): 10 s on 16 vCPUs (AMD EPYC).", "Our DFT code, r²SCAN DFPT Γ-point phonons, permittivity and Born charges with their ground state (28 atoms, 48 k-points, further k-points of its own for the field's response): 2.9 min on 16 vCPUs (AMD EPYC).", "pydefect, finite-size charge corrections, 19 runs: 2 to 5 s each on 4 vCPUs, summing to 49 s.", "Its runs, timed or not, include those on the perfect crystal, and the semilocal search for the defect's structures."]}}